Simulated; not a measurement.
{"formula": "In4As3P", "space_group": "Pmm2", "property": "pair of antisites", "of": {"defect": "As and In on each other's sites", "charge": 0}, "method": {"name": "r²SCAN+rVV10 supercell, relaxed in a fixed cell", "program": "dft", "known_error": "It wasn't checked against measurement; in seven tests a larger cell changed it by up to 0.34 eV, and may change it by more where the two atoms aren't neighbours or leave their sites."}, "notes": ["Two nearby atoms of unlike elements, from among As and In, were exchanged in a supercell of 64 atoms that repeats every 12.1 Å, and all atoms were relaxed in the fixed cell.", "Only the neutral defect was calculated, though in a crystal with a gap a charged one may cost less.", "An element's sites are numbered in the order in which the structure lists them."], "caution": "The crystal's structure or ground state is in some doubt; see the notes after the results.", "structure": {"cell": {"a": 4.264, "b": 8.531, "c": 6.032}, "sites": [["In", "1a", 0, 0, 0], ["In", "1b", 0, 0.5, 0.0151], ["In", "2h", 0.5, 0.2559, 0.4998], ["As", "1c", 0.5, 0, 0.2544], ["As", "2g", 0, 0.2536, 0.7538], ["P", "1d", 0.5, 0.5, 0.2532]], "relaxed_in": "r²SCAN+rVV10", "starting_structure": "a calculated one from the Materials Project"}, "values": {"energy_to_exchange_two_nearby_atoms_eV": 2.9}, "ground_state": {"method": "r²SCAN+rVV10", "program": "dft", "energy_above_hull_meV_per_atom": 2, "magnetic_order": "none"}, "notes_on_the_results": {"notes": ["The cheapest pair is As1–In1 (2.63 Å), whose exchange takes 2.90 eV.", "The mean distance to the atoms that were nearest to each site goes from 2.63 to 2.68 Å with In on As1's site (3 In and 1 As) and from 2.63 to 2.53 Å with As on In1's site (1 In and 3 As).", "The crystal's gap in r²SCAN+rVV10 is 0.33 eV, and the swap leaves 4.0 electrons in it, about 0.2 eV above the valence band (from 0.0 to 1.1 eV in this cell). Electrons or holes crowd the band of so small a cell, and an estimate of that, 0.06 eV, has been taken off the energy. Even so, the swap's energy can lie 0.5 eV from a lone one's.", "A learned potential (PET-OMat) gave DFT its first guesses, and found no other low minimum by pushing the atoms around this pair, leaving aside any in which it goes back. Also relaxed: As2–In1 (2.62 Å), 0.03 eV higher; As1–In3 (2.64 Å), 0.06 eV higher; As2–In3 (2.63 Å), 0.14 eV higher; As2–In2 (2.63 Å), 0.22 eV higher. A further pair was relaxed only with that potential, which puts As1–In2 (4.98 Å) higher, though it can misrank them.", "The remaining notes are on the crystal's structure and ground state.", "In r²SCAN+rVV10, a gap as narrow as this crystal's is often half the real one, or less."]}, "run_times": {"this_property": ["The learned potential PET-OMat, relaxations of a supercell with an antisite pair (64 atoms, 6 defect positions): 49 s on 16 vCPUs (AMD EPYC).", "r²SCAN+rVV10 relaxation in a fixed cell, 6 runs (64 atoms, 8 k-points): from 58 s (4 steps) to 89 s (6 steps) on 16 vCPUs (AMD EPYC), summing to 7.3 min.", "r²SCAN+rVV10 single point, 14 runs (64 atoms): from 69 s (8 k-points, spin-polarised) to 2.2 min (3×3×3 k-mesh) on 16 vCPUs (AMD EPYC), summing to 22 min.", "r²SCAN+rVV10 single point, 2 runs (8 atoms): 16 s (64 k-points) and 29 s (216 k-points) on 4 vCPUs (AMD EPYC).", "Together these used 8.1 vCPU-hours.", "Its runs, timed or not, include those on the perfect crystal."]}}